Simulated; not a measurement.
{"formula": "InCrS2", "space_group": "Cm", "property": "magnetic ground state among collinear orders", "method": {"name": "r²SCAN", "program": "dft", "known_error": "On insulators without a U in our tests, it told rightly whether a magnet has a net moment or is an antiferromagnet in 124 of 135, missed measured ordered moments by 0.4 μB on average, and gave an order to 9 of 22 that really have none. Its competing phases and elements may have used any of our builds. Put on one zero, their energies agreed within 0.13 meV per atom in nine of ten, but about one magnetic run in fifty ended in another state."}, "notes": ["The moments are spins alone, and a site's is that within a sphere whose radius is about 0.4 of its atom's shortest bond.", "A label such as Cr1 counts that element's sites, in the structure's order."], "caution": "Some of these results are doubtful; see the notes after them.", "structure": {"cell": {"a": 16.501, "b": 3.536, "c": 5.983, "beta": 96.98}, "sites": [["In", "2a", 0, 0, 0], ["In", "2a", 0.4068, 0, 0.5114], ["Cr", "2a", 0.2019, 0, 0.4329], ["Cr", "2a", 0.7093, 0, 0.9579], ["S", "2a", 0.1309, 0, 0.7614], ["S", "2a", 0.2907, 0, 0.1429], ["S", "2a", 0.6199, 0, 0.2478], ["S", "2a", 0.7835, 0, 0.6324]], "relaxed_in": "r²SCAN", "starting_structure": "a calculated one from the Alexandria database"}, "values": {"magnetic_order": "antiferromagnetic", "kind_of_order_is_decided_in_this_method": true, "net_moment_μB_per_formula_unit": 0.0, "site_moments_μB": {"Cr1": [2.72, -2.72], "Cr2": [2.71, -2.71], "S1": [0.07, -0.07], "S4": [0.07, -0.07]}}, "ground_state": {"method": "r²SCAN", "program": "dft", "energy_above_hull_meV_per_atom": 32}, "notes_on_the_results": {"notes": ["By their coarse meshes of k-points, the list's energies can be several meV off.", "The runs in the list of orders had another structure, spin state or filling of the orbitals than the ground state, so their energies don't measure the coupling of its spins.", "The crystal's relaxation began in space group R3m with 4 atoms in the primitive cell, and didn't keep that symmetry.", "Spins are opposed in all of the Cr1–Cr2 pairs at 3.36 Å and in none of the Cr1–Cr1 pairs at 3.54 Å. The spins form (001) layers 2.8 to 3.1 Å apart, two up and two down.", "This is the lowest state found from 15 collinear starts. The list's distances and energies, per Cr, are from rougher runs with fewer k-points, on one structure from earlier in the search, far from the final one. With the two compared states relaxed and with the full k-points, this state lies 13.9 meV per Cr below parallel spins.", "This order ends lower than in the list, after a relaxation that strains the crystal by up to 1.2% and shifts atoms by up to 0.80 Å.", "Parallel spins gain 92 meV per Cr by a distortion that changes the crystal's symmetry, to which an opposed order led, and the comparison allows for that.", "Without a U, the gap in r²SCAN of a compound with moments on an open d shell can be several times too narrow."]}}